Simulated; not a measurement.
{"series": "A molecule breaks one of a surface atom's bonds (the etchant: H₂O; the proton's relay: H₂O; the surface: amorphous SiO₂ with 4.1 OH per nm²; the site: 1; the atom's end groups at first: (OH); the kind of bond: one to the solid; the earlier steps' gas: H₂O)", "what_changes": "the number of earlier steps on that atom", "about": "These values are gathered from the members' own records, and the series may have further members that aren't given here. A pair of members is compared in the methods that have both. The methods disagree on it if two put it in opposite orders, each by more than any stated margin, and it's otherwise too close to tell if one is within that margin. Signs are counted likewise. A percentage is null where the mean size is within the margin. Agreement between methods doesn't show that they're right.", "quantities": [{"quantity": "the barrier from the lowest earlier minimum on the surface to the saddle, in eV", "methods_and_checks": ["Plane-wave PAW DFT on slabs in VASP 6.6.1, with no zero-point terms. A learned potential proposed the structures, r²SCAN+rVV10 converged them, and any other method is a single point on those. Where 17 saddles from the same search were set against experiments, mostly for small molecules on silicon and metals, r²SCAN+rVV10's energy from the gas was off by 0.38 eV on average (70% of their mean size), and too low in 16. Against seven measured activation energies of eliminations from silanes, halodisilanes and germanes in the gas, r²SCAN+rVV10 with zero-point terms was off by 0.18 eV on average (8%), and missed our mark on the changes between like reactions (0.28 eV off, or about 100% of their mean size). On those molecules ωB97M-V (7%) and CCSD(T) (5%) met our marks. The highest step of one atom's removal didn't predict the measured activation energies of eight whole etches of Si and SiO₂, and missed our mark. Three of those, all by halogens or their atoms, had a stage for which no path to a stable product was found, and the other five were off by 0.8 eV on average (about 80%). These checks, and any counts of repeated searches, are from calculations in our DFT code, another code. The quickest 26 of 28 steps that were searched afresh in both codes had the same sort of outcome, though in one a search found only a part of the path. Their r²SCAN+rVV10 barriers and other energies differed by a mean 0.018 eV (under 2%), and by at most 0.05 eV but for two reaction energies (0.13 and 0.28 eV), whose searches probably found different products. The other 2 weren't compared. RPBE has no dispersion term, so can put a state that dispersion binds, as it does a large adsorbed molecule, far too high. The methods' agreement is therefore also counted without it. A value “on a cluster” is a hybrid's on the slab, corrected to the named method on a cluster that is cut from it, and so isn't independent of that hybrid's."], "members": [{"member": "1, (*O)₂Si(OH)₂, bond to *O (a back bond)", "note": "Its own record lists a doubt.", "r²SCAN+rVV10": 1.38, "CCSD(T) on a cluster": 1.54, "HSE06-D3(BJ)": 1.51, "rev-vdW-DF2": 1.36, "RPBE": 1.71, "ωB97M-V on a cluster": 1.44}, {"member": "2, (*O)Si(OH)₃, bond to *O (a back bond)", "note": "Its own record lists a doubt. It counts from a form of the surface 0.12 eV below the prepared one.", "r²SCAN+rVV10": 1.55, "CCSD(T) on a cluster": 1.82, "HSE06-D3(BJ)": 1.7, "rev-vdW-DF2": 1.51, "RPBE": 1.92, "ωB97M-V on a cluster": 1.72}], "agreement": {"margin": 0.03, "all methods but CCSD(T) on a cluster and RPBE and ωB97M-V on a cluster": {"on_each_member's_sign": {"agree": 2, "disagree": 0}, "on_each_pair's_order": {"agree": 1, "disagree": 0}}, "all methods": {"on_each_member's_sign": {"agree": 2, "disagree": 0}, "on_each_pair's_order": {"agree": 1, "disagree": 0}}, "HSE06-D3(BJ) against r²SCAN+rVV10": {"on_each_member's_sign": {"agree": 2, "disagree": 0}, "on_each_pair's_order": {"agree": 1, "disagree": 0}, "mean_difference": 0.14, "mean_absolute_difference_as_percent_of_the_mean_size": 9.6, "mean_absolute_difference_in_changes_between_members_as_percent_of_their_mean_size": 11.8}, "rev-vdW-DF2 against r²SCAN+rVV10": {"on_each_member's_sign": {"agree": 2, "disagree": 0}, "on_each_pair's_order": {"agree": 1, "disagree": 0}, "mean_difference": -0.03, "mean_absolute_difference_as_percent_of_the_mean_size": 2.0, "mean_absolute_difference_in_changes_between_members_as_percent_of_their_mean_size": 11.8}, "CCSD(T) on a cluster against r²SCAN+rVV10": {"on_each_member's_sign": {"agree": 2, "disagree": 0}, "on_each_pair's_order": {"agree": 1, "disagree": 0}, "mean_difference": 0.215, "mean_absolute_difference_as_percent_of_the_mean_size": 14.7, "mean_absolute_difference_in_changes_between_members_as_percent_of_their_mean_size": 64.7}, "RPBE against r²SCAN+rVV10": {"on_each_member's_sign": {"agree": 2, "disagree": 0}, "on_each_pair's_order": {"agree": 1, "disagree": 0}, "mean_difference": 0.35, "mean_absolute_difference_as_percent_of_the_mean_size": 23.9, "mean_absolute_difference_in_changes_between_members_as_percent_of_their_mean_size": 23.5}, "ωB97M-V on a cluster against r²SCAN+rVV10": {"on_each_member's_sign": {"agree": 2, "disagree": 0}, "on_each_pair's_order": {"agree": 1, "disagree": 0}, "mean_difference": 0.115, "mean_absolute_difference_as_percent_of_the_mean_size": 7.8, "mean_absolute_difference_in_changes_between_members_as_percent_of_their_mean_size": 64.7}}}, {"quantity": "the largest rise on the whole way from the reactants to the products, any desorption included, in eV", "methods_and_checks": ["Plane-wave PAW DFT on slabs in VASP 6.6.1, with no zero-point terms. A learned potential proposed the structures, r²SCAN+rVV10 converged them, and any other method is a single point on those. Where 17 saddles from the same search were set against experiments, mostly for small molecules on silicon and metals, r²SCAN+rVV10's energy from the gas was off by 0.38 eV on average (70% of their mean size), and too low in 16. Against seven measured activation energies of eliminations from silanes, halodisilanes and germanes in the gas, r²SCAN+rVV10 with zero-point terms was off by 0.18 eV on average (8%), and missed our mark on the changes between like reactions (0.28 eV off, or about 100% of their mean size). On those molecules ωB97M-V (7%) and CCSD(T) (5%) met our marks. The highest step of one atom's removal didn't predict the measured activation energies of eight whole etches of Si and SiO₂, and missed our mark. Three of those, all by halogens or their atoms, had a stage for which no path to a stable product was found, and the other five were off by 0.8 eV on average (about 80%). These checks, and any counts of repeated searches, are from calculations in our DFT code, another code. The quickest 26 of 28 steps that were searched afresh in both codes had the same sort of outcome, though in one a search found only a part of the path. Their r²SCAN+rVV10 barriers and other energies differed by a mean 0.018 eV (under 2%), and by at most 0.05 eV but for two reaction energies (0.13 and 0.28 eV), whose searches probably found different products. The other 2 weren't compared. RPBE has no dispersion term, so can put a state that dispersion binds, as it does a large adsorbed molecule, far too high. The methods' agreement is therefore also counted without it. A value “on a cluster” is a hybrid's on the slab, corrected to the named method on a cluster that is cut from it, and so isn't independent of that hybrid's."], "members": [{"member": "1, (*O)₂Si(OH)₂, bond to *O (a back bond)", "note": "Its own record lists a doubt.", "r²SCAN+rVV10": 1.38, "CCSD(T) on a cluster": 1.54, "HSE06-D3(BJ)": 1.51, "rev-vdW-DF2": 1.36, "RPBE": 1.71, "ωB97M-V on a cluster": 1.44}, {"member": "2, (*O)Si(OH)₃, bond to *O (a back bond)", "note": "Its own record lists a doubt. It counts from a form of the surface 0.12 eV below the prepared one. It includes the relay's own desorption.", "r²SCAN+rVV10": 2.16, "CCSD(T) on a cluster": 2.05, "HSE06-D3(BJ)": 2.08, "rev-vdW-DF2": 1.97, "RPBE": 1.92, "ωB97M-V on a cluster": 2.06}], "agreement": {"margin": 0.03, "all methods but CCSD(T) on a cluster and RPBE and ωB97M-V on a cluster": {"on_each_member's_sign": {"agree": 2, "disagree": 0}, "on_each_pair's_order": {"agree": 1, "disagree": 0}}, "all methods": {"on_each_member's_sign": {"agree": 2, "disagree": 0}, "on_each_pair's_order": {"agree": 1, "disagree": 0}}, "HSE06-D3(BJ) against r²SCAN+rVV10": {"on_each_member's_sign": {"agree": 2, "disagree": 0}, "on_each_pair's_order": {"agree": 1, "disagree": 0}, "mean_difference": 0.025, "mean_absolute_difference_as_percent_of_the_mean_size": 5.9, "mean_absolute_difference_in_changes_between_members_as_percent_of_their_mean_size": 26.9}, "rev-vdW-DF2 against r²SCAN+rVV10": {"on_each_member's_sign": {"agree": 2, "disagree": 0}, "on_each_pair's_order": {"agree": 1, "disagree": 0}, "mean_difference": -0.105, "mean_absolute_difference_as_percent_of_the_mean_size": 5.9, "mean_absolute_difference_in_changes_between_members_as_percent_of_their_mean_size": 21.8}, "CCSD(T) on a cluster against r²SCAN+rVV10": {"on_each_member's_sign": {"agree": 2, "disagree": 0}, "on_each_pair's_order": {"agree": 1, "disagree": 0}, "mean_difference": 0.025, "mean_absolute_difference_as_percent_of_the_mean_size": 7.6, "mean_absolute_difference_in_changes_between_members_as_percent_of_their_mean_size": 34.6}, "RPBE against r²SCAN+rVV10": {"on_each_member's_sign": {"agree": 2, "disagree": 0}, "on_each_pair's_order": {"agree": 1, "disagree": 0}, "mean_difference": 0.045, "mean_absolute_difference_as_percent_of_the_mean_size": 16.1, "mean_absolute_difference_in_changes_between_members_as_percent_of_their_mean_size": 73.1}, "ωB97M-V on a cluster against r²SCAN+rVV10": {"on_each_member's_sign": {"agree": 2, "disagree": 0}, "on_each_pair's_order": {"agree": 1, "disagree": 0}, "mean_difference": -0.02, "mean_absolute_difference_as_percent_of_the_mean_size": 4.5, "mean_absolute_difference_in_changes_between_members_as_percent_of_their_mean_size": 20.5}}}, {"quantity": "the saddle's energy from the gas, in eV", "methods_and_checks": ["Plane-wave PAW DFT on slabs in VASP 6.6.1, with no zero-point terms. A learned potential proposed the structures, r²SCAN+rVV10 converged them, and any other method is a single point on those. Where 17 saddles from the same search were set against experiments, mostly for small molecules on silicon and metals, r²SCAN+rVV10's energy from the gas was off by 0.38 eV on average (70% of their mean size), and too low in 16. Against seven measured activation energies of eliminations from silanes, halodisilanes and germanes in the gas, r²SCAN+rVV10 with zero-point terms was off by 0.18 eV on average (8%), and missed our mark on the changes between like reactions (0.28 eV off, or about 100% of their mean size). On those molecules ωB97M-V (7%) and CCSD(T) (5%) met our marks. The highest step of one atom's removal didn't predict the measured activation energies of eight whole etches of Si and SiO₂, and missed our mark. Three of those, all by halogens or their atoms, had a stage for which no path to a stable product was found, and the other five were off by 0.8 eV on average (about 80%). These checks, and any counts of repeated searches, are from calculations in our DFT code, another code. The quickest 26 of 28 steps that were searched afresh in both codes had the same sort of outcome, though in one a search found only a part of the path. Their r²SCAN+rVV10 barriers and other energies differed by a mean 0.018 eV (under 2%), and by at most 0.05 eV but for two reaction energies (0.13 and 0.28 eV), whose searches probably found different products. The other 2 weren't compared. RPBE has no dispersion term, so can put a state that dispersion binds, as it does a large adsorbed molecule, far too high. The methods' agreement is therefore also counted without it. A value “on a cluster” is a hybrid's on the slab, corrected to the named method on a cluster that is cut from it, and so isn't independent of that hybrid's."], "members": [{"member": "1, (*O)₂Si(OH)₂, bond to *O (a back bond)", "note": "Its own record lists a doubt.", "r²SCAN+rVV10": -0.07, "HSE06-D3(BJ)": 0.14, "rev-vdW-DF2": -0.02, "RPBE": 1.03, "ωB97M-V on a cluster": 0.12}, {"member": "2, (*O)Si(OH)₃, bond to *O (a back bond)", "note": "Its own record lists a doubt. It counts from a form of the surface 0.12 eV below the prepared one.", "r²SCAN+rVV10": 0.18, "CCSD(T) on a cluster": 0.61, "HSE06-D3(BJ)": 0.44, "rev-vdW-DF2": 0.22, "RPBE": 1.33, "ωB97M-V on a cluster": 0.48}]}, {"quantity": "the adsorption energy, in eV", "methods_and_checks": ["Plane-wave PAW DFT on slabs in VASP 6.6.1, with no zero-point terms. A learned potential proposed the structures, r²SCAN+rVV10 converged them, and any other method is a single point on those. Where 17 saddles from the same search were set against experiments, mostly for small molecules on silicon and metals, r²SCAN+rVV10's energy from the gas was off by 0.38 eV on average (70% of their mean size), and too low in 16. Against seven measured activation energies of eliminations from silanes, halodisilanes and germanes in the gas, r²SCAN+rVV10 with zero-point terms was off by 0.18 eV on average (8%), and missed our mark on the changes between like reactions (0.28 eV off, or about 100% of their mean size). On those molecules ωB97M-V (7%) and CCSD(T) (5%) met our marks. The highest step of one atom's removal didn't predict the measured activation energies of eight whole etches of Si and SiO₂, and missed our mark. Three of those, all by halogens or their atoms, had a stage for which no path to a stable product was found, and the other five were off by 0.8 eV on average (about 80%). These checks, and any counts of repeated searches, are from calculations in our DFT code, another code. The quickest 26 of 28 steps that were searched afresh in both codes had the same sort of outcome, though in one a search found only a part of the path. Their r²SCAN+rVV10 barriers and other energies differed by a mean 0.018 eV (under 2%), and by at most 0.05 eV but for two reaction energies (0.13 and 0.28 eV), whose searches probably found different products. The other 2 weren't compared. RPBE has no dispersion term, so can put a state that dispersion binds, as it does a large adsorbed molecule, far too high. The methods' agreement is therefore also counted without it. A value “on a cluster” is a hybrid's on the slab, corrected to the named method on a cluster that is cut from it, and so isn't independent of that hybrid's."], "members": [{"member": "1, (*O)₂Si(OH)₂, bond to *O (a back bond)", "note": "Its own record lists a doubt.", "r²SCAN+rVV10": -1.46, "CCSD(T) on a cluster": -1.29, "HSE06-D3(BJ)": -1.37, "rev-vdW-DF2": -1.38, "RPBE": -0.67, "ωB97M-V on a cluster": -1.32}, {"member": "2, (*O)Si(OH)₃, bond to *O (a back bond)", "note": "Its own record lists a doubt. It counts from a form of the surface 0.12 eV below the prepared one.", "r²SCAN+rVV10": -1.37, "CCSD(T) on a cluster": -1.21, "HSE06-D3(BJ)": -1.25, "rev-vdW-DF2": -1.29, "RPBE": -0.59, "ωB97M-V on a cluster": -1.24}], "agreement": {"margin": 0.03, "all methods but CCSD(T) on a cluster and RPBE and ωB97M-V on a cluster": {"on_each_member's_sign": {"agree": 2, "disagree": 0}, "on_each_pair's_order": {"agree": 1, "disagree": 0}}, "all methods": {"on_each_member's_sign": {"agree": 2, "disagree": 0}, "on_each_pair's_order": {"agree": 1, "disagree": 0}}, "HSE06-D3(BJ) against r²SCAN+rVV10": {"on_each_member's_sign": {"agree": 2, "disagree": 0}, "on_each_pair's_order": {"agree": 1, "disagree": 0}, "mean_difference": 0.105, "mean_absolute_difference_as_percent_of_the_mean_size": 7.4, "mean_absolute_difference_in_changes_between_members_as_percent_of_their_mean_size": 33.3}, "rev-vdW-DF2 against r²SCAN+rVV10": {"on_each_member's_sign": {"agree": 2, "disagree": 0}, "on_each_pair's_order": {"agree": 1, "disagree": 0}, "mean_difference": 0.08, "mean_absolute_difference_as_percent_of_the_mean_size": 5.7, "mean_absolute_difference_in_changes_between_members_as_percent_of_their_mean_size": 0.0}, "CCSD(T) on a cluster against r²SCAN+rVV10": {"on_each_member's_sign": {"agree": 2, "disagree": 0}, "on_each_pair's_order": {"agree": 1, "disagree": 0}, "mean_difference": 0.165, "mean_absolute_difference_as_percent_of_the_mean_size": 11.7, "mean_absolute_difference_in_changes_between_members_as_percent_of_their_mean_size": 11.1}, "RPBE against r²SCAN+rVV10": {"on_each_member's_sign": {"agree": 2, "disagree": 0}, "on_each_pair's_order": {"agree": 1, "disagree": 0}, "mean_difference": 0.785, "mean_absolute_difference_as_percent_of_the_mean_size": 55.5, "mean_absolute_difference_in_changes_between_members_as_percent_of_their_mean_size": 11.1}, "ωB97M-V on a cluster against r²SCAN+rVV10": {"on_each_member's_sign": {"agree": 2, "disagree": 0}, "on_each_pair's_order": {"agree": 1, "disagree": 0}, "mean_difference": 0.135, "mean_absolute_difference_as_percent_of_the_mean_size": 9.5, "mean_absolute_difference_in_changes_between_members_as_percent_of_their_mean_size": 11.1}}}, {"quantity": "the reaction energy, in eV", "methods_and_checks": ["Plane-wave PAW DFT on slabs in VASP 6.6.1, with no zero-point terms. A learned potential proposed the structures, r²SCAN+rVV10 converged them, and any other method is a single point on those. Where 17 saddles from the same search were set against experiments, mostly for small molecules on silicon and metals, r²SCAN+rVV10's energy from the gas was off by 0.38 eV on average (70% of their mean size), and too low in 16. Against seven measured activation energies of eliminations from silanes, halodisilanes and germanes in the gas, r²SCAN+rVV10 with zero-point terms was off by 0.18 eV on average (8%), and missed our mark on the changes between like reactions (0.28 eV off, or about 100% of their mean size). On those molecules ωB97M-V (7%) and CCSD(T) (5%) met our marks. The highest step of one atom's removal didn't predict the measured activation energies of eight whole etches of Si and SiO₂, and missed our mark. Three of those, all by halogens or their atoms, had a stage for which no path to a stable product was found, and the other five were off by 0.8 eV on average (about 80%). These checks, and any counts of repeated searches, are from calculations in our DFT code, another code. The quickest 26 of 28 steps that were searched afresh in both codes had the same sort of outcome, though in one a search found only a part of the path. Their r²SCAN+rVV10 barriers and other energies differed by a mean 0.018 eV (under 2%), and by at most 0.05 eV but for two reaction energies (0.13 and 0.28 eV), whose searches probably found different products. The other 2 weren't compared. RPBE has no dispersion term, so can put a state that dispersion binds, as it does a large adsorbed molecule, far too high. The methods' agreement is therefore also counted without it. A value “on a cluster” is a hybrid's on the slab, corrected to the named method on a cluster that is cut from it, and so isn't independent of that hybrid's."], "members": [{"member": "1, (*O)₂Si(OH)₂, bond to *O (a back bond)", "note": "Its own record lists a doubt. It's to the lowest product found, which is at another bond or site than the path. The path's own is -0.33 eV in r²SCAN+rVV10. r²SCAN+rVV10 chose that product, and in RPBE the record's other one is lower. ", "r²SCAN+rVV10": -0.51, "HSE06-D3(BJ)": -0.42, "rev-vdW-DF2": -0.42}, {"member": "2, (*O)Si(OH)₃, bond to *O (a back bond)", "note": "Its own record lists a doubt. It counts from a form of the surface 0.12 eV below the prepared one.", "r²SCAN+rVV10": 0.79, "CCSD(T) on a cluster": 0.85, "HSE06-D3(BJ)": 0.82, "rev-vdW-DF2": 0.68, "RPBE": -0.29, "ωB97M-V on a cluster": 0.82}]}]}